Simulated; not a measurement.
{"formula": "Ba3PbBr4F4", "space_group": "P4mm", "property": "electric field gradients and quadrupole couplings", "method": {"name": "r²SCAN+rVV10", "program": "dft", "known_error": "In our tests on 74 crystals, 83 quadrupole couplings of various elements lay typically 10% from the measured ones, and within 25% four times in five, though small ones can be far off."}, "notes": ["The gradients are for atoms at rest. Vzz is the tensor's principal value of largest size. A coupling is the size of eQVzz/h, for the isotope's tabulated quadrupole moment Q (Stone, IAEA, INDC(NDS)-0833, 2021). A site's number counts its element's sites in the structure's order.", "Spin–orbit coupling is left out, which can move the gradients at and beside Pb. In our tests it moved some heavy elements' by next to nothing, and Bi's in Bi₂Se₃ by over half.", "We haven't compared a gradient at Pb with measurement, so the known error doesn't cover it.", "The remaining notes are on the crystal's structure and ground state.", "Without spin–orbit coupling, the gap in r²SCAN+rVV10 of a halide of Tl or Pb is typically about 10% too narrow.", "With spin–orbit coupling a gap in r²SCAN+rVV10 is usually too narrow, so it needn't be nearer the real one than the gap without."], "values": {"sites": {"Ba1": {"Vzz_1e21_V_per_m2": 2.87, "asymmetry": 0.0, "isotope": "137Ba", "quadrupole_coupling_size_MHz": 16.4, "highest_NQR_line_MHz": 8.18}, "Ba2": {"Vzz_1e21_V_per_m2": 2.23, "asymmetry": 0.0, "isotope": "137Ba", "quadrupole_coupling_size_MHz": 12.7, "highest_NQR_line_MHz": 6.35}, "Ba3": {"Vzz_1e21_V_per_m2": 3.17, "asymmetry": 0.0, "isotope": "137Ba", "quadrupole_coupling_size_MHz": 18.1, "highest_NQR_line_MHz": 9.04}, "Pb": {"Vzz_1e21_V_per_m2": 3.54, "asymmetry": 0.0}, "Br1": {"Vzz_1e21_V_per_m2": -7.56, "asymmetry": 0.0, "Vzz_axis": "along c (towards a neighbouring Ba)", "isotope": "79Br", "quadrupole_coupling_size_MHz": 56.4, "highest_NQR_line_MHz": 28.2}, "Br2": {"Vzz_1e21_V_per_m2": -1.83, "asymmetry": 0.0, "Vzz_axis": "along c (towards a neighbouring Ba)", "isotope": "79Br", "quadrupole_coupling_size_MHz": 13.7, "highest_NQR_line_MHz": 6.84}, "Br3": {"Vzz_1e21_V_per_m2": 2.27, "asymmetry": 0.0, "Vzz_axis": "along c (towards a neighbouring Pb)", "isotope": "79Br", "quadrupole_coupling_size_MHz": 17.0, "highest_NQR_line_MHz": 8.49}, "Br4": {"Vzz_1e21_V_per_m2": -0.93, "asymmetry": 0.0, "Vzz_axis": "along c (towards a neighbouring Ba)", "isotope": "79Br", "quadrupole_coupling_size_MHz": 6.96, "highest_NQR_line_MHz": 3.48}, "F1": {"Vzz_1e21_V_per_m2": 3.42, "asymmetry": 0.34}, "F2": {"Vzz_1e21_V_per_m2": 0.069, "asymmetry": 0.04}}}, "structure": {"cell": {"a": 4.427, "c": 14.775}, "sites": [["Ba", "1a", 0, 0, 0], ["Ba", "1a", 0, 0, 0.4895], ["Ba", "1b", 0.5, 0.5, 0.6861], ["Pb", "1b", 0.5, 0.5, 0.1873], ["Br", "1a", 0, 0, 0.26], ["Br", "1a", 0, 0, 0.7673], ["Br", "1b", 0.5, 0.5, 0.4073], ["Br", "1b", 0.5, 0.5, 0.9184], ["F", "2c", 0.5, 0, 0.0966], ["F", "2c", 0.5, 0, 0.5875]], "relaxed_in": "r²SCAN+rVV10", "starting_structure": "a calculated one, made by putting other elements into a structure from the Materials Project or the Crystallography Open Database and relaxing it with the learned potential PET-OMat"}, "ground_state": {"method": "r²SCAN+rVV10", "program": "dft", "energy_above_hull_meV_per_atom": 10, "magnetic_order": "none"}, "notes_on_the_results": {"notes": ["By Löwdin's projections, Br1's p orbital along the axis of Vzz holds 1.83 electrons, and the two across it 1.80 each on average; Br2's p orbital along the axis of Vzz holds 1.82 electrons, and the two across it 1.80 each on average; Br3's p orbital along the axis of Vzz holds 1.79 electrons, and the two across it 1.81 each on average. These counts move charge from anions to cations, so they compare only between sites with like neighbours, and to about 0.03 electron. In our tests an imbalance of under 0.2 electron followed the gradient poorly."]}, "run_times": {"this_property": ["r²SCAN+rVV10 single point with electric field gradients (12 atoms, 144 k-points): 44 s on 4 vCPUs (Intel Xeon).", "r²SCAN+rVV10 single point (12 atoms, 144 k-points): 49 s on 4 vCPUs (Intel Xeon).", "Together these used 6.2 vCPU-minutes."]}}